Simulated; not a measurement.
{"formula": "Cs3WS4", "space_group": "Pnma", "property": "relaxed structure and formation energy", "method": {"name": "r²SCAN+rVV10", "program": "dft"}, "notes": ["A learned potential took the relaxation's first steps, and DFT finished it. No distortion of lower symmetry was looked for, except any that an order of spins or orbitals brings, so the crystal may be unstable against one.", "The values with spin–orbit coupling rest on a further run, with no atom moved and the spins started along c. All the others leave it out.", "The hull is built from a list of measured and predicted phases of these elements, in the same method. Most of those were relaxed by a learned potential and then loosely by DFT, which in a few left the potential's cell as it was.", "In our tests the cohesive energies of 22 transition metals missed by 0.4 eV per atom on average, and a compound carries its elements' errors in proportion.", "A label such as Cs1 counts that element's sites, in the structure's order.", "The formation energy is relative to bcc Cs, bcc W and orthorhombic S₈.", "Our list of phases has no other structure of this formula, so none was compared.", "The magnetic orders were compared without spin–orbit coupling, which is strong on W, and can change which is lowest.", "r²SCAN+rVV10 can choose the wrong magnetic order, or give one to a crystal that really has none."], "caution": "Some of these results are doubtful; see the notes after them.", "structure": {"cell": {"a": 9.791, "b": 11.391, "c": 9.914}, "sites": [["Cs", "4c", 0.1501, 0.25, 0.0837], ["Cs", "8d", 0.0409, 0.5387, 0.294], ["W", "4c", 0.2256, 0.25, 0.519], ["S", "4c", 0.0158, 0.25, 0.4263], ["S", "4c", 0.214, 0.25, 0.7446], ["S", "8d", 0.1713, 0.5827, 0.9593]], "relaxed_in": "r²SCAN+rVV10", "before_relaxation": {"source": "a guess, made by putting other elements into another crystal's structure, and relaxing or resizing it with learned potentials", "space_group": "Pnma", "cell": {"a": 9.924, "b": 11.672, "c": 10.055}, "sites": [["Cs", "4c", 0.1527, 0.25, 0.0845], ["Cs", "8d", 0.046, 0.5403, 0.2931], ["W", "4c", 0.2247, 0.25, 0.5183], ["S", "4c", 0.0173, 0.25, 0.4325], ["S", "4c", 0.2111, 0.25, 0.7397], ["S", "8d", 0.167, 0.5923, 0.9542]]}}, "values": {"formation_energy_eV_per_atom": -1.223, "energy_above_hull_meV_per_atom": 0, "cohesive_energy_eV_per_atom": 4.1, "band_gap_eV": 0.26, "gap_is_direct": false, "least_direct_gap_eV": 0.27, "density_g_per_cm3": 4.27, "volume_Å3_per_atom": 34.55, "magnetic_order": "antiferromagnetic", "kind_of_order_is_decided_in_this_method": true, "net_moment_μB_per_formula_unit": 0.0, "formation_energy_with_spin_orbit_eV_per_atom": -1.217, "band_gap_with_spin_orbit_eV": 0.25, "dimensions_of_bonding": 3, "is_polar": false, "nearest_neighbours_Å": {"W–S": 2.24, "Cs–S": 3.42}, "neighbours": {"Cs1": "7 S at 3.42 to 3.99 Å [2 more S at 4.53 Å]", "Cs2": "7 S at 3.43 to 3.71 Å [1 more S at 4.40 Å]", "W": "4 S (3 at 2.24 and 1 at 2.25 Å) [WS₄ tetrahedron, angles 107 to 117°]", "S1": "1 W at 2.25 Å and 6 Cs at 3.55 to 3.71 Å", "S2": "1 W at 2.24 Å and 5 Cs (1 at 3.42, 2 at 3.43 and 2 at 3.49 Å)", "S3": "1 W at 2.24 Å and 5 Cs at 3.54 to 3.99 Å"}, "lowest_mixture_of_other_formulas": [{"formula": "Cs2WS4", "space_group": "Pnma", "share_of_atoms": 0.729, "formation_energy_eV_per_atom": -1.219, "structure_is_from": "the Materials Project"}, {"formula": "Cs2S", "space_group": "Pnma", "share_of_atoms": 0.25, "formation_energy_eV_per_atom": -1.279, "structure_is_from": "the Materials Project"}, {"formula": "W", "share_of_atoms": 0.021}], "energy_above_that_mixture_meV_per_atom": -14}, "notes_on_the_results": {"notes": ["The relaxed crystal is itself among the listed phases, one built by analogy with a form of Cs₃NbS₄.", "The band gap is indirect, from the zone-boundary point k = (0.5, 0, 0) to Γ. The least direct gap lies at Γ. Here k is in the reciprocal axes of the conventional cell.", "Spin–orbit coupling changes the gap by at most a third, and on average narrows the direct gaps by under a third of the least one, so the bands are taken not to be inverted by it.", "Calculated moments can open a gap as narrow as this crystal's in one that is really a metal, as r²SCAN's do in TaSe₂, though a real gap may also be wider."], "on_the_method": {"known_error": "On compounds with a large volume per atom in our tests, it missed measured formation enthalpies by 0.06 eV per atom and volumes by 1.7% on average. Its competing phases and elements may have used any of our builds. Put on one zero, their energies agreed within 0.13 meV per atom in nine of ten, but about one magnetic run in fifty ended in another state."}}, "run_times": {"relaxation_and_ground_state": ["The learned potential PET-MAD, first guess at the structure, which DFT may not use (32 atoms): 26 s on 4 vCPUs (Intel Xeon).", "r²SCAN+rVV10 single point, 17 runs: from 8 s (32 atoms, 36 k-points, light settings) to 2.6 min (64 atoms, 16 k-points, spin-polarised, light settings) on 16 vCPUs, summing to 11 min.", "r²SCAN+rVV10 relaxation (32 atoms, 36 k-points, spin-polarised, 7 steps): 1.8 min on 16 vCPUs (Intel Xeon).", "r²SCAN+rVV10 single point with band energies, 3 runs (32 atoms, spin-polarised): from 41 s (36 k-points, bands at 16 k-points) to 73 s (36 k-points, bands at 58 k-points) on 16 vCPUs, summing to 3.0 min.", "r²SCAN+rVV10+SOC single point with band energies, 2 runs (32 atoms, 3×3×3 k-mesh): 49 s (bands at 13 k-points) and 65 s (with a search for the band edges over many further k-points) on 16 vCPUs (AMD EPYC).", "Together these used 4.7 vCPU-hours."]}}